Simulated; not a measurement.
{"material": "amorphous SiO₂/largely crystalline HfO₂ with an oxide layer of Po, at 3.6×10¹⁴ cations/cm²", "family": "thinner and thicker dipole layers between amorphous silica and largely crystalline hafnia", "design": {"dopant": "Po", "codopant": null, "share": 50, "cations": 4}, "added_cations_1e14_per_cm2": {"Po": 3.63}, "method": "Learned potentials made this structure. NEP89 quenched the two films, and PET-MAD relaxed them, and then, with every mass set to 25 u, melted the middle of the stack at 5000 K, held it at 3200 K for 4.5 ps, cooled it to 1400 K in 9 ps and then to 100 K, and relaxed it. r²SCAN at 500 eV (PAW, Γ point, dipole correction) then relaxed it for up to 12 steps, towards 0.12 eV/Å. Atoms tagged 0 stayed where the potentials put them, and those tagged 2 moved as one body. The undoped stacks' and crystalline oxides' values were calculated beforehand in the DFT code, with the same PAW files. A threshold shift is the vacuum step of a blank, which is the same stack with a layer of HfO₂, less this stack's. The blank's layer has as many cations as this one. What HSE06 adds to the blank is taken from a blank with eight. No cell was tested for whether bonds still join the silica to the hafnia.", "check_against_measurements": "At this dose the method failed its check. With La, Al and Y, mean shifts from the blank were 0.165 V off, where predicting no shift gives 0.166, though the three came out in the measured order. From the stack with no layer, which wasn't the check's zero, they were 0.05 V off. The measured values were interpolated or scaled from other doses, and the other elements and quantities are unchecked at this one. No measured shift was compared for Po.", "limits": "There is no silicon channel, gate metal or fixed charge, and the layer was put at the interface by hand. The potentials have no explicit long-range electrostatics. PET-MAD's energies favour large dipoles more than r²SCAN's do, so it probably exaggerates differences between layers. The slab's free faces can set its gap. The melt's height is fixed by an assumed volume for each oxide, which the added thickness mostly repeats.", "note": "This is one small glass. Its step scatters from glass to glass by 0.6 to 1.2 V, depending on the layer, so only the mean of many is a prediction. A state's shares are as the DFT code divides it among the atoms, and another division would give other shares.", "zero_of_the_shifts": "The blank only adds HfO₂ to HfO₂, which should shift nothing, yet its vacuum step lies 0.21 ± 0.05 V from that of the stack with no layer, for an unknown cause. So the zero of these shifts is unsure by about that much, and those from the blank were mostly more negative than the measured ones.", "threshold_shift_of_all_cells_V": {"mean": -0.795, "standard_error": 0.072, "cells": 125, "mean_from_the_stack_with_no_layer": -0.567}, "r2SCAN": {"vacuum_step_hafnia_less_silica_eV": 0.155, "slab_gap_eV": 2.137, "highest_filled_state_shares": {"O": 0.95, "Si": 0.0, "Hf": 0.05, "Po": 0.0}, "lowest_empty_state_shares": {"O": 0.44, "Si": 0.02, "Hf": 0.0, "Po": 0.54}, "threshold_shift_V": -1.484, "largest_force_left_eV_per_angstrom": 0.247, "dopants": {"Po": {"effective_coordination_number": 3.25, "oxygen_bond_angstrom": 2.028, "share_of_its_oxygens_on_Si": 0.54, "share_of_its_oxygens_on_Hf": 0.38}}, "Si_O_Si_bridges": 42, "oxygens_on_one_Si": 12, "O_O_bonds": 0}, "structure_from_the_learned_potentials": {"cell_angstrom": [10.5, 10.5, 28.0], "elements": "O Si O O Si O O O Si O O O Si Si O O Si O O Si Si Si O O O O O O O Si Si O O Si O Si Si O Si O O O O O O O Si O O Si O Si O Si O Si O O O Si O O O Si O O Si Si O O O O O O Hf O O Hf O Hf O Hf O O Hf O O O O O O Hf O O Hf Hf O O Hf O Hf O O O O O O Hf Hf Hf O Hf O Hf Hf O Hf O O O O Hf O O O Hf Hf O O Hf O O O Hf O O Hf O O O Hf O O O O O O O O Po Po O O Po Po O", "tags": "111010011110011110000000011011011100110100001000111110100110100100001011222122221211212122112121111122112111112221121122112212211222121112221221111111111111", "positions_angstrom": [[1.076, 9.484, 11.854], [10.455, 10.488, 11.222], [5.985, 6.159, 9.16], [5.727, 4.44, 7.322], [4.328, 8.386, 11.61], [9.86, 3.636, 5.922], [4.069, 10.345, 7.661], [7.637, 8.051, 10.619], [2.514, 4.387, 15.507], [6.867, 3.746, 9.622], [5.693, 7.926, 12.351], [3.89, 1.062, 5.319], [5.192, 7.603, 6.106], [7.947, 0.961, 12.318], [9.899, 7.124, 15.42], [3.218, 5.784, 9.192], [1.628, 6.169, 9.283], [2.062, 2.992, 5.671], [9.553, 6.292, 6.08], [6.739, 4.906, 8.48], [4.602, 10.347, 6.116], [10.162, 10.208, 6.548], [0.714, 2.523, 7.859], [4.682, 3.587, 5.234], [3.867, 2.398, 7.577], [10.432, 3.56, 12.11], [2.31, 1.523, 12.384], [0.279, 1.008, 5.751], [8.778, 2.164, 8.876], [8.523, 8.696, 9.397], [3.622, 2.554, 5.958], [1.464, 7.619, 10.028], [7.211, 10.029, 12.536], [7.232, 8.45, 12.185], [6.201, 0.14, 6.283], [4.479, 6.776, 8.95], [1.479, 7.909, 11.624], [0.506, 1.239, 10.298], [4.22, 1.172, 8.603], [3.571, 1.267, 10.084], [7.399, 4.626, 5.346], [4.439, 8.884, 5.409], [8.222, 4.952, 7.793], [5.248, 6.187, 5.312], [5.884, 1.442, 8.839], [1.017, 6.368, 7.788], [5.783, 4.693, 5.73], [9.318, 7.638, 8.416], [5.215, 7.758, 17.066], [8.644, 6.754, 14.461], [4.408, 7.996, 10.038], [3.776, 1.038, 11.728], [9.555, 0.64, 12.389], [8.778, 4.847, 6.247], [8.316, 7.754, 13.159], [7.301, 9.563, 6.786], [8.658, 9.953, 6.007], [4.877, 1.951, 12.479], [0.483, 6.866, 12.381], [10.303, 7.266, 7.172], [7.467, 1.384, 10.852], [10.142, 0.188, 8.102], [4.367, 7.405, 7.477], [7.224, 2.144, 9.477], [7.586, 9.566, 8.389], [0.325, 8.695, 6.518], [10.347, 1.604, 8.87], [0.586, 2.57, 6.243], [0.909, 5.065, 10.226], [6.732, 8.081, 6.384], [9.554, 9.554, 10.284], [2.98, 7.681, 12.213], [8.753, 9.399, 20.751], [5.254, 6.676, 20.95], [1.755, 8.151, 22.336], [5.275, 0.082, 17.292], [3.496, 1.755, 22.76], [0.001, 0.314, 21.23], [5.247, 4.147, 20.754], [0.001, 5.563, 21.237], [10.269, 7.93, 18.498], [5.256, 8.15, 22.341], [3.418, 5.27, 18.997], [0.276, 1.316, 15.286], [7.002, 0.312, 21.237], [1.424, 4.638, 16.79], [7.0, 1.752, 22.765], [8.689, 10.437, 17.124], [0.004, 9.446, 22.703], [1.752, 6.676, 20.948], [5.343, 5.205, 17.158], [8.733, 3.917, 18.627], [1.751, 1.427, 20.944], [3.294, 5.777, 15.508], [8.748, 2.899, 22.341], [1.769, 9.03, 18.617], [3.32, 0.004, 18.912], [8.99, 5.349, 13.634], [7.034, 1.257, 17.409], [7.188, 8.022, 18.526], [1.748, 2.898, 22.337], [7.007, 9.446, 22.714], [8.703, 2.524, 17.055], [7.034, 2.728, 18.933], [3.504, 7.006, 22.76], [7.616, 2.253, 13.226], [1.738, 1.988, 17.5], [5.339, 3.866, 18.648], [10.348, 1.29, 17.37], [3.672, 6.533, 17.379], [0.0, 1.751, 22.761], [3.502, 5.563, 21.235], [8.753, 6.677, 20.949], [3.698, 1.464, 17.175], [1.728, 3.674, 18.686], [8.751, 1.429, 20.948], [0.103, 6.377, 17.22], [3.219, 0.386, 15.433], [3.506, 9.448, 22.712], [0.005, 7.004, 22.764], [0.016, 0.007, 19.121], [8.768, 9.249, 18.703], [5.259, 9.397, 20.755], [5.252, 1.425, 20.951], [6.99, 5.293, 19.127], [8.755, 8.15, 22.338], [7.001, 5.562, 21.238], [0.139, 5.258, 19.043], [7.299, 6.657, 15.314], [3.501, 0.313, 21.234], [6.992, 4.194, 22.715], [1.758, 9.398, 20.751], [1.087, 9.958, 16.921], [5.248, 2.9, 22.34], [7.022, 0.026, 19.147], [1.852, 7.434, 17.195], [5.235, 9.142, 18.608], [8.742, 4.149, 20.757], [7.006, 7.002, 22.766], [1.748, 4.147, 20.754], [6.893, 6.448, 17.261], [10.494, 4.194, 22.711], [3.497, 4.198, 22.712], [5.48, 2.578, 16.978], [4.087, 9.969, 11.868], [3.638, 2.77, 18.828], [3.377, 3.059, 15.699], [10.396, 2.743, 18.922], [1.653, 4.225, 14.087], [9.642, 5.434, 11.702], [1.421, 10.247, 14.935], [8.741, 5.429, 17.243], [3.534, 8.012, 18.94], [1.958, 3.592, 12.214], [5.915, 2.534, 14.362], [6.617, 0.975, 15.271]]}, "structure_after_r2SCAN": {"cell_angstrom": [10.5, 10.5, 28.0], "elements": "O Si O O Si O O O Si O O O Si Si O O Si O O Si Si Si O O O O O O O Si Si O O Si O Si Si O Si O O O O O O O Si O O Si O Si O Si O Si O O O Si O O O Si O O Si Si O O O O O O Hf O O Hf O Hf O Hf O O Hf O O O O O O Hf O O Hf Hf O O Hf O Hf O O O O O O Hf Hf Hf O Hf O Hf Hf O Hf O O O O Hf O O O Hf Hf O O Hf O O O Hf O O Hf O O O Hf O O O O O O O O Po Po O O Po Po O", "tags": "111010011110011110000000011011011100110100001000111110100110100100001011222122221211212122112121111122112111112221121122112212211222121112221221111111111111", "positions_angstrom": [[0.977, 9.39, 11.846], [10.411, 10.471, 11.225], [5.991, 6.17, 9.143], [5.727, 4.44, 7.322], [4.243, 8.316, 11.613], [9.86, 3.636, 5.922], [4.069, 10.345, 7.661], [7.67, 7.926, 10.612], [2.154, 3.546, 15.306], [6.879, 3.764, 9.625], [5.621, 7.854, 12.304], [3.89, 1.062, 5.319], [5.192, 7.603, 6.106], [7.895, 0.916, 12.383], [9.572, 6.517, 15.314], [3.245, 5.749, 9.152], [1.66, 6.141, 9.249], [2.062, 2.992, 5.671], [9.553, 6.292, 6.08], [6.739, 4.906, 8.48], [4.602, 10.347, 6.116], [10.162, 10.208, 6.548], [0.714, 2.523, 7.859], [4.682, 3.587, 5.234], [3.867, 2.398, 7.577], [10.242, 3.439, 11.745], [2.137, 1.355, 12.247], [0.279, 1.008, 5.751], [8.767, 2.136, 8.908], [8.498, 8.668, 9.403], [3.622, 2.554, 5.958], [1.47, 7.598, 9.972], [7.233, 9.927, 12.384], [7.172, 8.344, 12.17], [6.201, 0.14, 6.283], [4.479, 6.776, 8.95], [1.402, 7.828, 11.569], [0.51, 1.188, 10.272], [4.22, 1.172, 8.603], [3.52, 1.235, 10.044], [7.399, 4.626, 5.346], [4.439, 8.884, 5.409], [8.222, 4.952, 7.793], [5.248, 6.187, 5.312], [5.878, 1.449, 8.869], [1.017, 6.368, 7.788], [5.783, 4.693, 5.73], [9.318, 7.638, 8.416], [4.827, 6.871, 16.802], [8.343, 6.321, 14.286], [4.358, 7.972, 10.03], [3.648, 0.941, 11.68], [9.516, 0.664, 12.348], [8.778, 4.847, 6.247], [8.122, 7.592, 13.224], [7.301, 9.563, 6.786], [8.658, 9.953, 6.007], [4.676, 1.875, 12.48], [0.353, 6.765, 12.231], [10.303, 7.266, 7.172], [7.412, 1.502, 10.957], [10.142, 0.188, 8.102], [4.367, 7.405, 7.477], [7.213, 2.15, 9.532], [7.586, 9.566, 8.389], [0.325, 8.695, 6.518], [10.347, 1.604, 8.87], [0.586, 2.57, 6.243], [0.924, 5.021, 10.129], [6.732, 8.081, 6.384], [9.5, 9.563, 10.268], [2.89, 7.59, 12.192], [8.354, 8.49, 20.489], [4.855, 5.767, 20.688], [1.356, 7.241, 22.074], [4.894, -0.806, 17.006], [3.097, 0.845, 22.498], [-0.398, -0.595, 20.968], [4.848, 3.238, 20.492], [-0.398, 4.654, 20.975], [9.898, 7.028, 18.316], [4.857, 7.24, 22.079], [3.062, 4.356, 18.733], [-0.198, 0.225, 15.015], [6.603, -0.597, 20.975], [1.123, 3.793, 16.603], [6.601, 0.843, 22.503], [8.276, 9.541, 16.855], [-0.395, 8.536, 22.441], [1.353, 5.766, 20.686], [4.993, 4.31, 16.854], [8.335, 3.025, 18.358], [1.351, 0.517, 20.682], [2.961, 4.92, 15.214], [8.349, 1.99, 22.079], [1.405, 8.101, 18.412], [2.925, -0.912, 18.605], [8.736, 5.109, 13.209], [6.645, 0.357, 17.137], [6.817, 7.126, 18.243], [1.349, 1.989, 22.076], [6.608, 8.536, 22.452], [8.296, 1.647, 16.775], [6.636, 1.822, 18.662], [3.104, 6.097, 22.498], [7.463, 2.01, 13.454], [1.336, 1.12, 17.164], [4.94, 2.989, 18.4], [9.943, 0.392, 17.103], [3.301, 5.639, 17.133], [-0.399, 0.842, 22.499], [3.103, 4.654, 20.973], [8.354, 5.767, 20.687], [3.287, 0.547, 16.867], [1.343, 2.746, 18.445], [8.352, 0.52, 20.686], [-0.275, 5.518, 17.035], [2.75, -0.567, 15.186], [3.107, 8.539, 22.45], [-0.394, 6.094, 22.502], [-0.416, -0.864, 18.864], [8.388, 8.365, 18.454], [4.86, 8.488, 20.493], [4.853, 0.516, 20.689], [6.604, 4.398, 18.837], [8.356, 7.24, 22.076], [6.602, 4.652, 20.976], [-0.262, 4.353, 18.782], [6.986, 5.991, 15.051], [3.102, -0.597, 20.972], [6.592, 3.285, 22.453], [1.359, 8.488, 20.489], [0.671, 9.031, 16.761], [4.849, 1.991, 22.078], [6.623, -0.884, 18.87], [1.484, 6.547, 16.945], [4.858, 8.255, 18.339], [8.343, 3.24, 20.495], [6.606, 6.093, 22.504], [1.349, 3.238, 20.492], [6.529, 5.584, 16.978], [10.094, 3.285, 22.449], [3.098, 3.288, 22.45], [5.078, 1.719, 16.732], [3.984, 9.888, 11.81], [3.244, 1.849, 18.537], [3.045, 2.217, 15.364], [10.0, 1.849, 18.64], [1.134, 3.48, 13.989], [9.562, 5.351, 11.405], [0.979, 9.171, 14.806], [8.371, 4.55, 16.945], [3.176, 7.09, 18.698], [1.719, 3.336, 12.133], [5.616, 2.093, 14.447], [6.124, 0.298, 14.957]]}, "run_times": ["melt and quench of 2 cells with the learned potential PET-MAD, 64 runs (156 atoms): 1,996 to 5,693 s each on 4 vCPUs (AMD EPYC, Intel Xeon).", "r²SCAN relaxation, 128 runs (156 atoms): 351 to 2,498 s each on 16 vCPUs (AMD EPYC, Intel Xeon).", "HSE06 single point, 4 runs (156 atoms): 860 to 1,402 s each on 16 vCPUs (AMD EPYC, Intel Xeon)."]}